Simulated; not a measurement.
{"formula": "CsTlRuF6", "space_group": "Imm2", "property": "refractive index and optical absorption", "method": {"name": "r²SCAN by independent particles, moved to HSE06's gap, without excitons, local fields, phonons or spin–orbit coupling", "program": "dft", "known_error": "We have no test on magnets, and in our tests on 54 other crystals with direct gaps over 1.2 eV, it missed the refractive index measured below the gap by 3% on average."}, "notes": ["Spin–orbit coupling, which is left out, may change the gap and this spectrum.", "The onsets share the error of HSE06's gap. In our one test on a magnet of a 4d or 5d metal HSE06's gap was about 2 eV wider than the measured one, and in 44 magnetic insulators of 3d metals it missed by 0.7 eV on average.", "The remaining notes are on the crystal's structure and ground state.", "The magnetic orders were compared without spin–orbit coupling, which is strong on Ru, and can change which is lowest.", "r²SCAN can choose the wrong magnetic order, or give one to a crystal that really has none."], "caution": "Some of these results are doubtful; see the notes after them.", "values": {"refractive_index_at_long_wavelengths": 1.6, "electronic_permittivity": 2.55, "refractive_index_at_589_nm": 1.62, "refractive_index_at_589_nm_by_polarisation": {"along a": 1.62, "along b": 1.62, "along c": 1.63}, "birefringence_at_long_wavelengths": 0.004, "birefringence_at_589_nm": 0.007, "abbe_number": null, "onset_of_direct_absorption_at_1_per_μm_eV": 2.58, "onset_above_band_gap_eV": 0.05, "onset_of_direct_absorption_at_10_per_μm_eV": 6.46, "direct_absorption_at_589_nm_per_μm": 0, "efficiency_of_an_ideal_solar_cell_0.5_μm_thick_by_direct_absorption_percent": 2.9}, "structure": {"cell": {"a": 6.078, "b": 11.261, "c": 11.142}, "sites": [["Cs", "2a", 0, 0, 0], ["Cs", "2b", 0, 0.5, 0.1197], ["Tl", "4d", 0, 0.1712, 0.3501], ["Ru", "4d", 0, 0.2386, 0.7274], ["F", "4d", 0, 0.128, 0.6006], ["F", "4d", 0, 0.3451, 0.8589], ["F", "8e", 0.2335, 0.3283, 0.651], ["F", "8e", 0.236, 0.1486, 0.8062]], "relaxed_in": "r²SCAN", "starting_structure": "a calculated one from the Alexandria database"}, "ground_state": {"method": "r²SCAN", "program": "dft", "energy_above_hull_meV_per_atom": 36, "magnetic_order": "antiferromagnetic", "kind_of_order_is_decided_in_this_method": false}, "notes_on_the_results": {"notes": ["Every transition is moved up by 1.81 eV, which makes the least direct gap 2.53 eV, as in HSE06. That is also its band gap.", "The transition across r²SCAN's least direct gap is forbidden or nearly so: its Kane energy 2|p|²/m is under 0.01 eV. No transition at that point up to 3.0 eV higher has a mean Kane energy of 1 eV.", "Some polarisation reaches 1 per μm at 2.57 eV, and each has done so by 3.23 eV. But they don't all reach it at once until 3.96 eV. By axis, it is first reached at 3.23 eV along a, 2.60 eV along b and 2.57 eV along c.", "Up to 10 eV, the mean ε₂, smoothed by 0.1 eV, has 5 peaks, of which the lowest in energy and the most prominent are 0.34 at 4.9 eV, 2.2 at 6.8 eV, 2.6 at 7.9 eV and 4.2 at 9.4 eV.", "The mean index rises by 0.0541 from 656 to 486 nm, for an Abbe number of 11.5, which doesn't count, since the crystal absorbs at or near those wavelengths.", "Sunlight (AM1.5G) offers 5.8 mA/cm² above the band gap of 2.53 eV, of which a film 500 nm thick on a mirror, with no reflection at its front, absorbs 1.4. With only the radiative loss of a perfect absorber with that gap, a film's efficiency would be 2.9%. That is as uncertain as the absorption near the edge.", "The shift exceeds the gap that it corrects, so the strength of the absorption near the edge is uncertain. Where that absorption is strong, the index is uncertain too, even at long wavelengths. In a magnet one shift for all transitions is crude, and those within an ion's own shell, which colour many such crystals, are missing. With Tl, spin–orbit coupling could lower the edge by anything from almost nothing to about 1.2 eV, and no value from this spectrum is corrected for that. If p, d or f levels of Tl form a band edge, spin–orbit coupling mixes them, which can brighten a weak or forbidden transition, though not one that parity forbids, and can shrink the spread between polarisations.", "The remaining notes are on the crystal's structure and ground state.", "The crystal's relaxation began in space group P312 with 9 atoms in the primitive cell, and didn't keep that symmetry.", "The magnetic order is undecided, since the lowest states are too close to rank with confidence.", "The pattern of the opposed spins is in doubt, since the order that was lowest in rougher runs seems to lack a change of structure by which the ground state gained.", "Without a U, the gap in r²SCAN of a compound with moments on an open d shell can be several times too narrow."]}, "run_times": {"this_property": ["HSE06 single point with band energies (36 atoms, 12 k-points, bands at 3 k-points, spin-polarised): 1.9 min on 32 vCPUs (Intel Xeon).", "r²SCAN single point with independent-particle optics (36 atoms, 96 k-points, 324 bands, k·p interpolation between the k-points, spin-polarised): 6.4 min on 16 vCPUs (AMD EPYC).", "r²SCAN single point with independent-particle optics (36 atoms, 96 k-points, 1 k-point for the optics, 71 empty bands, spin-polarised): 2.4 min on 16 vCPUs (AMD EPYC).", "Together these used 3.4 vCPU-hours."]}}